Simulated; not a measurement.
{"step": "CH3N* → CH2N* + H*", "face": "Ni₂Al₃(10-11)", "about": "Part of a network of reactions for the thermal atomic layer deposition of Ni2Al3 on itself. The slab was cut from the crystal at rev-vdW-DF2's lattice (a = 4.023, c = 4.895 Å), and is 8.5 Å thick, with its lowest 56% of atoms held and Al outermost. In rev-vdW-DF2 it had the lowest surface energy of 27 endings of 9 low-index faces that aren't polar, each in its smallest cell, at chemical potentials midway between those of the film's equilibria with its two neighbouring solids. In rev-vdW-DF2's tests of this slab with Cl, CO and an adatom, a finer k-mesh than the energies' moved an energy of adsorption by up to 0.01 eV (0.9%), a wider cell (where the site was the same) by 0.01 eV (0.9%), and more held layers by 0.04 eV (2.9%), where the percentages are of those energies' mean size.", "method": "Plane-wave PAW DFT in our DFT code. rev-vdW-DF2 made the structures and vibrations, from starts that learned potentials proposed, and r²SCAN+rVV10, optB88-vdW and RPBE are single points on those structures. optB88-vdW is close kin to rev-vdW-DF2, so their agreement shows little, and RPBE has no dispersion, so it binds large fragments too weakly. A star marks what is adsorbed. Each fragment is alone in its cell on a clean face, where a film that grows is crowded and rough. Energies are electronic, with no zero-point energy unless they say so. The slab is Al60Ni30, with its lowest 50 atoms held, in a cell of 1.21 nm² by 25 Å, with a dipole correction. Its k-mesh is 2×2 shifted for structures and 3×3 for energies, which are extrapolated from a Gaussian smearing of 0.2 eV. Each energy had a search for lower electronic states. rev-vdW-DF2's also tested for a magnet, and the other methods have spin only where it found one. Wavenumbers are with the slab held still, so by the reduced mass the stretch of a bond to one of its atoms is too low, by up to about half where that atom is much the lighter. Reactants and products are each at their lowest found, and apart, from runs that aren't among those timed here. Atoms count as bonded within 1.22 times the sum of their covalent radii plus 0.1 Å, and hollows of different stacking aren't told apart.", "search": "The learned potential PET-MAD began 18 scans and 40 guesses with the bonds half made, and refined the lowest, which it also tried at 24 other places. Another learned potential climbed from 32 copies of the lowest tops. DFT tried 3 of the lowest paths, and a lower one may exist. Moves between sites and conformers are taken to be faster than the step. One calculator jumped between all these structures, which is the likely cause of any warning on its trajectory's energy.", "known_errors": ["Against 15 barriers of small molecules on Ru, Rh, Ir and NiAl, derived from measurements (three are those of functionals that match molecular beams, one of them RPBE), the mean absolute error was 0.41 eV (46% of the mean size) in rev-vdW-DF2, 0.50 (55%) in r²SCAN+rVV10, 0.35 (39%) in optB88-vdW and 0.16 (18%) in RPBE. On average rev-vdW-DF2 put the 7 from the gas 0.56 eV (77%) too low, the 5 splittings on the surface 0.29 eV (31%) too low and the 3 recombinations 0.28 eV (22%) too high. In rev-vdW-DF2, 29 differences between them of over 0.2 eV (0.87 on average) were 58% off, and 86% had the right sign. So rev-vdW-DF2 missed our pass mark (0.2 eV and 25%, with differences under 50% off and 85% right in sign). RPBE met it. Trends between faces are barely tested. No measured case had a halogen, a precursor or a large ligand, or was on Mo or a silicide.", "A random 162 steps were searched again on PET-MAD alone, about three times as hard and from another seed. In rev-vdW-DF2 its top was over 0.1 eV lower (about 14% of a typical barrier) in 24, and that much higher in 11. Only 10 of the lower ones were converged saddles that lead to the products, and those were at most 0.5 eV lower.", "As a test of the program alone, VASP made r²SCAN+rVV10 single points on the same structures for 1099 steps of smaller fragments without spin. Its barriers differed from our DFT code's by a mean 0.004 eV (0.6% of their mean size), and by at most 0.03."], "outcome": "The top is a saddle that was converged on DFT's forces, with a negative curvature along its mode. DFT relaxations from its two sides gave the structures before and after it. Those could stop at 0.05 eV/Å, so either may be a shelf and no true minimum.", "top_above_the_reactants_eV": {"rev-vdW-DF2": 0.8, "r²SCAN+rVV10": 0.9, "optB88-vdW": 0.77, "RPBE": 0.75, "range": "0.15 eV, 19% of their mean size (0.13 eV without RPBE)"}, "reaction_energy_eV": {"rev-vdW-DF2": 0.03, "r²SCAN+rVV10": -0.03, "optB88-vdW": -0.02, "RPBE": 0.1, "range": "0.13 eV, of values near zero (0.06 eV without RPBE)", "signs": "too near zero to tell"}, "rates": {"about": "By transition-state theory, at kT/h over the highest in free energy of the top and the two sides, with no tunnelling, diffusion or count of equivalent paths. Where two fragments meet, a constant is per site, and is to be multiplied by both coverages. The adsorbate's atoms vibrate harmonically on a rigid slab, with imaginary modes and those under 50 cm⁻¹ raised to that, which understates the entropy of what is loosely bound.", "°C": [200, 300, 400], "forward": {"rev-vdW-DF2_zero_point_change_to_the_top_eV": -0.16, "rev-vdW-DF2_prefactor_over_the_top_at_300_°C_per_s": "2.8e+12", "log10_rate_constant_per_s": {"rev-vdW-DF2": [5.5, 6.8, 7.7], "r²SCAN+rVV10": [4.4, 5.9, 6.9], "optB88-vdW": [5.8, 7.0, 7.9], "RPBE": [6.1, 7.2, 8.0], "range": [1.7, 1.3, 1.1], "range_without_RPBE": [1.4, 1.1, 1.0]}}, "backward": {"rev-vdW-DF2_zero_point_change_to_the_top_eV": 0.0, "rev-vdW-DF2_prefactor_over_the_top_at_300_°C_per_s": "7.8e+12", "log10_rate_constant_per_s": {"rev-vdW-DF2": [4.7, 6.1, 7.1], "r²SCAN+rVV10": [2.9, 4.7, 5.9], "optB88-vdW": [4.4, 5.9, 7.0], "RPBE": [6.0, 7.2, 8.0], "range": [3.1, 2.5, 2.1], "range_without_RPBE": [1.8, 1.4, 1.2]}}}, "in_rev-vdW-DF2": {"apart": {"CH3N*": "N to 3 Al", "CH2N*": "C to 1 Al; N to 4 Al", "H*": "H to 1 Al"}, "along_the_path": {"before": {"eV_against_the_top_on_the_structures_mesh": -0.39, "parting_C1–H2_Å": 1.12, "bonded": "N to 2 Al"}, "top": {"eV_against_the_top_on_the_structures_mesh": 0.0, "parting_C1–H2_Å": 1.7, "bonded": "H to 1 Al; N to 2 Al"}, "after": {"eV_against_the_top_on_the_structures_mesh": -0.26, "parting_C1–H2_Å": 3.02, "bonded": "H to 1 Al; N to 2 Al"}}, "at_the_top": {"bonds_to_the_slab_Å": {"H2–Al(s)": [1.72], "N5–Al(s)": [1.94, 1.94]}, "own_bonds_Å": {"C1–H3": 1.1, "C1–H4": 1.1, "C1–N5": 1.32}, "bader_charge_e": -1.64, "bader_charges_e": {"C1": 0.56, "H2": -0.53, "H3": 0.03, "H4": 0.03, "N5": -1.72}, "work_function_eV": {"clean": 3.87, "with_it": 3.81}, "largest_move_of_a_slab_atom_Å": 0.49, "wavenumbers_cm-1": "536i 179 211 392 421 449 485 883 993 1148 1290 1435 1509 2938 3011", "structure_Å": "C1 0.00 0.00 2.50; H2 0.84 -1.30 1.80; H3 -0.64 -0.65 3.11; H4 0.95 0.29 2.98; N5 -0.50 0.74 1.53; Al(s) 1.22 -1.71 0.17; Al(s) -1.93 0.46 0.25; Al(s) 0.67 1.32 0.10"}}, "run_times": ["a search for a fragment's poses with the learned potential PET-MAD (95 atoms): 192 s on 16 vCPUs (AMD EPYC).", "a search for a step's saddles with the learned potential PET-MAD (95 atoms): 1,102 s on 16 vCPUs (Intel Xeon).", "rev-vdW-DF2 search for a saddle and its ends in our DFT code, with the learned potential PET-MAD choosing the steps, 2 runs (95 atoms): 501 to 882 s each on 16 vCPUs (Intel Xeon).", "rev-vdW-DF2 relaxation of a slab in our DFT code (90 atoms): 31 s on 16 vCPUs (AMD EPYC).", "rev-vdW-DF2 single point on a slab in our DFT code, with a search for lower electronic states, 3 runs (90 to 95 atoms): 43 to 650 s each on 16 vCPUs (Intel Xeon).", "r²SCAN+rVV10 single point on a slab in our DFT code, with a search for lower electronic states, 2 runs (90 to 95 atoms): 135 to 136 s each on 16 vCPUs (AMD EPYC).", "optB88-vdW single point on a slab in our DFT code, with a search for lower electronic states, 2 runs (90 to 95 atoms): 32 to 51 s each on 16 vCPUs (AMD EPYC).", "RPBE single point on a slab in our DFT code, with a search for lower electronic states, 2 runs (90 to 95 atoms): 39 to 42 s each on 16 vCPUs (AMD EPYC, Intel Xeon).", "searches for saddles and their ends with a learned potential, and not DFT (95 atoms): 16 s on one shared H100.", "rev-vdW-DF2 force constants of an adsorbate by finite differences in our DFT code (95 atoms): 423 s on 16 vCPUs (AMD EPYC)."]}